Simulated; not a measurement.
{"material": "amorphous SiO₂/largely crystalline HfO₂ with an oxide layer of 50% Ba and 50% Ga", "family": "dipole layers between amorphous silica and largely crystalline hafnia", "design": {"dopant": "Ga", "codopant": "Ba", "share": 50}, "added_cations_1e14_per_cm2": {"Ba": 3.63, "Ga": 3.63}, "method": "Learned potentials made this structure. NEP89 quenched the two films, and PET-MAD relaxed them, and then, with every mass set to 25 u, melted the middle of the stack at 5000 K, held it at 3200 K for 4.5 ps, cooled it to 1400 K in 9 ps and then to 100 K, and relaxed it. r²SCAN at 500 eV (PAW, Γ point, dipole correction) then relaxed it for up to 12 steps, towards 0.12 eV/Å. Atoms tagged 0 stayed where the potentials put them, and those tagged 2 moved as one body. The undoped stacks' and crystalline oxides' values were calculated beforehand in the DFT code, with the same PAW files. A threshold shift is the vacuum step of a blank, which is the same stack with a layer of HfO₂, less this stack's.", "check_against_measurements": "This method missed its check: for six elements, differences between mean shifts were 0.32 V off, where 0.25 was allowed and predicting no change gives 0.44. That supports a large change's direction, and not its size. The other quantities are unchecked. No measured shift was compared for Ba. No measured shift was compared for Ga.", "limits": "There is no silicon channel, gate metal or fixed charge, and the layer was put at the interface by hand. The potentials have no explicit long-range electrostatics. PET-MAD's energies favour large dipoles more than r²SCAN's do, so it probably exaggerates differences between layers. The slab's free faces can set its gap. The melt's height is fixed by an assumed volume for each oxide, which the added thickness mostly repeats.", "note": "This is one small glass. Its step scatters from glass to glass by 0.6 to 1.2 V, depending on the layer, so only the mean of many is a prediction. A state's shares are as the DFT code divides it among the atoms, and another division would give other shares.", "zero_of_the_shifts": "The blank only adds HfO₂ to HfO₂, which should shift nothing, yet its vacuum step lies 0.26 ± 0.05 V from that of the stack with no layer, for an unknown cause. So the zero of these shifts is unsure by about that much, and those from the blank were mostly more negative than the measured ones.", "threshold_shift_of_all_cells_V": {"mean": -0.695, "standard_error": 0.082, "cells": 128, "mean_from_the_stack_with_no_layer": -0.43}, "r2SCAN": {"vacuum_step_hafnia_less_silica_eV": -1.298, "slab_gap_eV": 3.571, "highest_filled_state_shares": {"O": 0.94, "Si": 0.04, "Hf": 0.0, "Ga": 0.02, "Ba": 0.0}, "lowest_empty_state_shares": {"O": 0.43, "Si": 0.0, "Hf": 0.52, "Ga": 0.03, "Ba": 0.01}, "threshold_shift_V": 0.844, "largest_force_left_eV_per_angstrom": 0.112, "dopants": {"Ba": {"effective_coordination_number": 5.92, "oxygen_bond_angstrom": 2.761, "share_of_its_oxygens_on_Si": 0.48, "share_of_its_oxygens_on_Hf": 0.48}, "Ga": {"effective_coordination_number": 3.72, "oxygen_bond_angstrom": 1.831, "share_of_its_oxygens_on_Si": 0.46, "share_of_its_oxygens_on_Hf": 0.38}}, "Si_O_Si_bridges": 44, "oxygens_on_one_Si": 9, "O_O_bonds": 0}, "structure_from_the_learned_potentials": {"cell_angstrom": [10.5, 10.5, 30.0], "elements": "O O Si Si Si O O O Si O O Si O O Si O Si O Si Si O O O O O Si O Si O O O O Si O Si Si O O Si O O O O Si O O O O O O Si O O Si O O O O O O Si O Si O Si Si O O O Si Si O O O O O O O Hf O O Hf O Hf O Hf Hf O Hf O Hf Hf O O Hf O O O Hf O O O O O O Hf O O Hf O O Hf O O Hf O Hf O Hf O Hf Hf Hf O Hf O Hf O O O Hf O O O O O O O O O Hf O O Hf O Ga Ba Ba Ga Ga O Ba O O O O Ga O Ba O O O", "tags": "111000111001100110111010000111100000001000100111101011110011111010111000221111211121221112211211222122211221112111112111122122111212121122111112111111111111111111", "positions_angstrom": [[3.185, 9.887, 10.117], [0.086, 2.968, 12.049], [0.952, 6.613, 11.571], [5.177, 0.056, 7.186], [10.236, 8.836, 7.572], [8.065, 0.122, 8.885], [1.75, 3.504, 14.224], [0.685, 10.094, 11.909], [4.679, 0.363, 12.901], [1.141, 4.42, 7.966], [4.697, 5.555, 6.006], [0.507, 3.892, 13.273], [5.458, 10.136, 14.132], [2.021, 5.082, 5.601], [1.091, 3.98, 6.399], [1.892, 7.795, 12.241], [1.774, 9.364, 12.784], [6.965, 6.523, 7.149], [9.057, 10.056, 10.004], [4.832, 4.638, 9.805], [1.322, 6.262, 10.012], [5.476, 10.496, 8.749], [8.149, 6.751, 9.567], [4.266, 1.364, 6.787], [8.49, 2.088, 7.156], [3.159, 6.142, 6.131], [2.283, 10.496, 5.816], [4.667, 0.141, 10.117], [1.04, 5.38, 12.648], [1.417, 1.566, 10.797], [5.176, 6.04, 10.591], [9.384, 10.019, 6.776], [2.674, 8.983, 6.329], [4.204, 9.258, 6.907], [2.622, 1.268, 6.799], [8.585, 3.684, 6.813], [8.774, 4.814, 7.993], [2.877, 6.382, 7.718], [2.505, 0.91, 9.906], [6.706, 0.15, 6.58], [2.934, 7.616, 5.447], [1.292, 8.655, 7.161], [9.381, 0.888, 10.826], [8.154, 0.487, 7.307], [1.854, 2.555, 6.221], [8.275, 8.962, 10.948], [3.229, 4.577, 9.568], [3.153, 10.26, 12.938], [5.529, 3.494, 10.734], [9.471, 7.399, 7.379], [5.8, 3.206, 12.32], [7.084, 4.106, 6.222], [7.384, 6.597, 12.051], [0.123, 1.268, 11.828], [5.438, 10.378, 11.516], [1.258, 7.086, 15.58], [10.009, 3.853, 5.966], [5.543, 4.683, 8.369], [1.131, 9.316, 14.302], [9.881, 7.029, 11.646], [8.426, 7.358, 11.022], [5.08, 7.431, 12.859], [1.12, 8.722, 15.802], [2.164, 1.002, 8.359], [5.775, 6.207, 12.077], [2.068, 5.464, 8.782], [9.643, 4.07, 14.233], [3.968, 1.625, 10.135], [4.801, 2.018, 12.955], [8.352, 6.4, 8.012], [6.032, 5.204, 6.896], [10.206, 9.215, 9.153], [9.466, 3.396, 22.908], [1.96, 10.257, 22.289], [10.316, 1.807, 20.832], [7.794, 4.495, 20.846], [0.132, 8.517, 20.082], [2.969, 8.385, 20.691], [3.403, 8.657, 22.738], [10.068, 6.484, 18.014], [7.547, 6.993, 22.084], [8.772, 1.756, 19.252], [10.044, 8.741, 24.553], [5.988, 3.688, 21.687], [1.991, 1.662, 24.214], [3.172, 1.621, 22.551], [3.251, 9.051, 18.462], [5.154, 5.732, 21.742], [6.037, 7.034, 17.185], [4.22, 3.439, 22.704], [8.777, 1.478, 22.703], [0.779, 10.482, 20.506], [4.848, 5.28, 16.94], [6.901, 4.813, 23.448], [6.097, 0.149, 21.656], [9.93, 3.488, 18.913], [9.857, 7.091, 22.667], [7.303, 7.804, 24.479], [6.028, 6.677, 23.528], [9.53, 10.491, 18.853], [9.971, 10.232, 22.413], [1.595, 3.613, 22.414], [2.072, 8.709, 24.368], [6.896, 2.292, 22.77], [7.776, 1.16, 20.787], [0.717, 6.983, 24.128], [1.814, 6.872, 22.429], [5.012, 1.768, 20.988], [6.238, 7.437, 20.533], [4.674, 8.435, 17.14], [1.983, 5.088, 24.437], [3.967, 1.97, 19.224], [6.954, 3.703, 15.411], [6.307, 7.1, 15.212], [6.167, 3.663, 17.148], [4.47, 0.076, 18.836], [8.81, 5.3, 22.669], [8.043, 1.188, 15.163], [1.051, 3.495, 20.355], [2.277, 6.989, 18.58], [1.337, 6.964, 20.451], [3.114, 5.233, 22.729], [0.603, 3.445, 24.108], [5.046, 6.709, 19.106], [8.473, 8.6, 23.074], [9.986, 1.48, 24.396], [9.239, 8.514, 18.328], [10.436, 5.36, 20.688], [9.984, 1.119, 13.412], [7.47, 10.394, 23.072], [3.621, 5.126, 18.623], [10.007, 5.271, 24.449], [1.856, 10.495, 18.919], [5.487, 8.448, 22.291], [6.533, 9.344, 20.197], [2.289, 4.86, 16.953], [4.032, 6.824, 23.789], [4.398, 0.081, 22.976], [7.386, 5.26, 17.765], [7.289, 2.242, 18.077], [8.779, 5.261, 19.208], [5.009, 3.819, 19.439], [2.379, 3.295, 18.843], [0.778, 10.33, 24.002], [7.306, 2.833, 12.667], [8.752, 10.489, 14.019], [8.865, 6.522, 14.786], [3.382, 5.624, 14.536], [1.181, 6.228, 17.196], [6.205, 8.444, 13.938], [2.585, 5.192, 20.578], [1.82, 2.202, 16.285], [5.469, 4.778, 12.898], [7.551, 8.418, 17.337], [2.294, 9.37, 16.662], [8.03, 8.864, 13.874], [8.171, 2.84, 14.293], [4.502, 2.368, 17.23], [6.136, 0.144, 16.702], [10.174, 8.862, 16.534], [2.368, 1.753, 20.733], [8.092, 7.154, 19.588]]}, "structure_after_r2SCAN": {"cell_angstrom": [10.5, 10.5, 30.0], "elements": "O O Si Si Si O O O Si O O Si O O Si O Si O Si Si O O O O O Si O Si O O O O Si O Si Si O O Si O O O O Si O O O O O O Si O O Si O O O O O O Si O Si O Si Si O O O Si Si O O O O O O O Hf O O Hf O Hf O Hf Hf O Hf O Hf Hf O O Hf O O O Hf O O O O O O Hf O O Hf O O Hf O O Hf O Hf O Hf O Hf Hf Hf O Hf O Hf O O O Hf O O O O O O O O O Hf O O Hf O Ga Ba Ba Ga Ga O Ba O O O O Ga O Ba O O O", "tags": "111000111001100110111010000111100000001000100111101011110011111010111000221111211121221112211211222122211221112111112111122122111212121122111112111111111111111111", "positions_angstrom": [[3.215, 9.944, 10.144], [0.115, 3.047, 12.014], [0.981, 6.679, 11.539], [5.177, 0.056, 7.186], [10.236, 8.836, 7.572], [8.065, 0.122, 8.885], [1.761, 3.618, 14.231], [0.743, 10.139, 11.83], [4.726, 0.436, 12.891], [1.141, 4.42, 7.966], [4.697, 5.555, 6.006], [0.538, 3.974, 13.236], [5.511, 10.229, 14.126], [2.021, 5.082, 5.601], [1.091, 3.98, 6.399], [1.929, 7.854, 12.212], [1.826, 9.437, 12.731], [6.965, 6.523, 7.149], [9.085, 10.093, 9.997], [4.84, 4.691, 9.809], [1.318, 6.301, 9.983], [5.476, 10.496, 8.749], [8.164, 6.768, 9.566], [4.266, 1.364, 6.787], [8.49, 2.088, 7.156], [3.159, 6.142, 6.131], [2.283, 10.496, 5.816], [4.699, 0.183, 10.118], [1.084, 5.458, 12.619], [1.516, 1.654, 10.83], [5.196, 6.099, 10.591], [9.384, 10.019, 6.776], [2.674, 8.983, 6.329], [4.204, 9.258, 6.907], [2.622, 1.268, 6.799], [8.585, 3.684, 6.813], [8.774, 4.814, 7.993], [2.877, 6.382, 7.718], [2.553, 0.966, 9.897], [6.706, 0.15, 6.58], [2.934, 7.616, 5.447], [1.292, 8.655, 7.161], [9.45, 0.936, 10.786], [8.154, 0.487, 7.307], [1.854, 2.555, 6.221], [8.293, 9.009, 10.939], [3.233, 4.62, 9.596], [3.21, 10.318, 12.913], [5.526, 3.552, 10.742], [9.471, 7.399, 7.379], [5.816, 3.285, 12.317], [7.084, 4.106, 6.222], [7.416, 6.661, 12.046], [0.191, 1.338, 11.794], [5.49, 10.455, 11.509], [1.363, 7.291, 15.601], [10.009, 3.853, 5.966], [5.543, 4.683, 8.369], [1.195, 9.424, 14.251], [9.911, 7.094, 11.637], [8.455, 7.406, 11.003], [5.134, 7.502, 12.876], [1.219, 8.931, 15.782], [2.164, 1.002, 8.359], [5.808, 6.277, 12.074], [2.068, 5.464, 8.782], [9.664, 4.212, 14.156], [4.021, 1.673, 10.083], [4.825, 2.091, 12.956], [8.352, 6.4, 8.012], [6.032, 5.204, 6.896], [10.206, 9.215, 9.153], [9.635, 3.678, 22.901], [2.13, 10.538, 22.282], [10.481, 2.082, 20.824], [7.955, 4.761, 20.833], [0.303, 8.8, 20.073], [3.122, 8.667, 20.679], [3.572, 8.939, 22.731], [10.221, 6.76, 18.049], [7.713, 7.28, 22.085], [8.932, 2.023, 19.248], [10.214, 9.022, 24.546], [6.158, 3.956, 21.686], [2.16, 1.943, 24.207], [3.341, 1.902, 22.544], [3.401, 9.305, 18.428], [5.328, 6.017, 21.734], [6.171, 7.273, 17.157], [4.389, 3.72, 22.697], [8.947, 1.759, 22.696], [0.951, 10.761, 20.493], [4.977, 5.516, 16.94], [7.071, 5.094, 23.442], [6.267, 0.416, 21.657], [10.09, 3.755, 18.898], [10.026, 7.372, 22.66], [7.473, 8.085, 24.472], [6.197, 6.958, 23.52], [9.69, 10.769, 18.824], [10.14, 10.513, 22.406], [1.765, 3.894, 22.408], [2.241, 8.99, 24.361], [7.065, 2.571, 22.762], [7.945, 1.433, 20.786], [0.886, 7.265, 24.121], [1.984, 7.154, 22.422], [5.174, 2.026, 20.982], [6.402, 7.708, 20.527], [4.81, 8.682, 17.102], [2.153, 5.369, 24.43], [4.118, 2.206, 19.227], [7.046, 3.888, 15.404], [6.479, 7.268, 15.202], [6.302, 3.906, 17.154], [4.632, 0.314, 18.829], [8.98, 5.582, 22.662], [8.129, 1.35, 15.095], [1.207, 3.77, 20.352], [2.431, 7.257, 18.569], [1.49, 7.236, 20.451], [3.284, 5.515, 22.722], [0.772, 3.727, 24.102], [5.186, 6.989, 19.1], [8.643, 8.881, 23.067], [10.156, 1.762, 24.389], [9.371, 8.774, 18.335], [10.588, 5.634, 20.697], [10.135, 1.176, 13.387], [7.64, 10.675, 23.065], [3.775, 5.384, 18.619], [10.176, 5.552, 24.442], [2.04, 10.8, 18.902], [5.657, 8.73, 22.284], [6.738, 9.611, 20.204], [2.416, 5.099, 16.963], [4.202, 7.105, 23.782], [4.568, 0.362, 22.969], [7.526, 5.509, 17.757], [7.448, 2.5, 18.075], [8.926, 5.521, 19.195], [5.162, 4.069, 19.429], [2.533, 3.546, 18.846], [0.948, 10.612, 23.995], [7.326, 2.918, 12.648], [8.844, 10.628, 13.986], [9.026, 6.7, 14.717], [3.398, 5.743, 14.497], [1.322, 6.475, 17.227], [6.288, 8.56, 13.9], [2.736, 5.473, 20.564], [1.953, 2.409, 16.368], [5.492, 4.855, 12.897], [7.669, 8.656, 17.378], [2.393, 9.601, 16.635], [8.103, 9.017, 13.816], [8.198, 3.012, 14.258], [4.644, 2.607, 17.234], [6.281, 0.381, 16.68], [10.286, 9.109, 16.529], [2.525, 2.029, 20.739], [8.26, 7.4, 19.61]]}, "run_times": ["melt and quench of 2 cells with the learned potential PET-MAD, 64 runs (162 atoms): 2,363 to 5,085 s each on 4 vCPUs (AMD EPYC, Intel Xeon).", "r²SCAN relaxation, 128 runs (162 atoms): 105 to 721 s each on 16 vCPUs (AMD EPYC, Intel Xeon).", "HSE06 single point, 4 runs (162 atoms): 420 to 1,134 s each on 16 vCPUs (AMD EPYC, Intel Xeon)."]}